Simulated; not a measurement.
{"formula": "Na2ScCl5", "space_group": "Cmcm", "property": "relaxed structure and formation energy", "method": {"name": "r²SCAN+rVV10", "program": "dft"}, "notes": ["A learned potential took the relaxation's first steps, and DFT finished it. No distortion of lower symmetry was looked for, except any that an order of spins or orbitals brings, so the crystal may be unstable against one.", "The hull is built from a list of measured and predicted phases of these elements, in the same method. Most of those were relaxed by a learned potential and then loosely by DFT, which in a few left the potential's cell as it was.", "In our tests the cohesive energies of 22 transition metals missed by 0.4 eV per atom on average, and a compound carries its elements' errors in proportion.", "A label such as Cl1 counts that element's sites, in the structure's order.", "The formation energy is relative to bcc Na, hcp Sc (ferromagnetic in r²SCAN+rVV10, unlike the real metal; the moments lower that metal by about 40 meV per Sc atom) and Cl₂ molecules.", "Our list of phases has no other structure of this formula, so none was compared.", "The gap of a halide in r²SCAN+rVV10 is typically 25 to 35% too narrow, by our tests."], "structure": {"cell": {"a": 5.144, "b": 13.207, "c": 12.835}, "sites": [["Na", "8f", 0, 0.1506, 0.0639], ["Sc", "4c", 0, 0.8185, 0.25], ["Cl", "4c", 0, 0.2933, 0.25], ["Cl", "8f", 0, 0.0499, 0.6207], ["Cl", "8f", 0, 0.3079, 0.6031]], "relaxed_in": "r²SCAN+rVV10", "before_relaxation": {"source": "a calculated one from the Alexandria database", "space_group": "Cmcm", "cell": {"a": 5.137, "b": 13.777, "c": 13.146}, "sites": [["Na", "8f", 0, 0.1475, 0.0615], ["Sc", "4c", 0, 0.825, 0.25], ["Cl", "4c", 0, 0.3, 0.25], ["Cl", "8f", 0, 0.0474, 0.6225], ["Cl", "8f", 0, 0.298, 0.6061]]}}, "values": {"formation_energy_eV_per_atom": -2.275, "energy_above_hull_meV_per_atom": 59, "cohesive_energy_eV_per_atom": 3.9, "band_gap_eV": 3.96, "gap_is_direct": false, "least_direct_gap_eV": 4.05, "density_g_per_cm3": 2.04, "volume_Å3_per_atom": 27.25, "magnetic_order": "none", "dimensions_of_bonding": 3, "is_polar": false, "nearest_neighbours_Å": {"Sc–Cl": 2.4, "Na–Cl": 2.68}, "neighbours": {"Na": "6 Cl at 2.68 to 3.04 Å", "Sc": "6 Cl (2 at 2.40, 2 at 2.52 and 2 at 2.59 Å) [ScCl₆ octahedron, angles 85 to 97°]", "Cl1": "2 Sc at 2.59 Å (165° apart) and 2 Na at 3.04 Å", "Cl2": "1 Sc at 2.40 Å and 2 Na at 2.72 and 2.75 Å", "Cl3": "1 Sc at 2.52 Å and 3 Na (2 at 2.68 and 1 at 2.98 Å)"}, "lowest_mixture_of_other_formulas": [{"formula": "Na3ScCl6", "space_group": "P2_1/c", "share_of_atoms": 0.833, "formation_energy_eV_per_atom": -2.299, "structure_is_from": "the Materials Project"}, {"formula": "ScCl3", "space_group": "R-3", "share_of_atoms": 0.167, "formation_energy_eV_per_atom": -2.51, "structure_is_from": "the Materials Project"}], "energy_above_that_mixture_meV_per_atom": 59}, "notes_on_the_results": {"notes": ["Through its 6 Cl, Na shares edges with 3 Na and 3 Sc, and corners with 3 Na (Na–Cl–Na 103 to 148°) and 1 Sc. Through its 6 Cl, Sc shares edges with 6 Na, and corners with 2 Na and 2 Sc (Sc–Cl–Sc 165°).", "No moments survive from a start with parallel spins.", "The band gap is indirect, from Γ to the zone-boundary point k = (0, 1, 0). The least direct gap lies at Γ. Here k is in the reciprocal axes of the conventional cell."], "on_the_method": {"known_error": "On compounds with a large volume per atom in our tests, it missed measured formation enthalpies by 0.06 eV per atom and volumes by 1.7% on average. Its competing phases and elements may have used any of our builds. Put on one zero, their energies agreed within 0.13 meV per atom in nine of ten, but about one magnetic run in fifty ended in another state."}}, "run_times": {"relaxation_and_ground_state": ["The learned potential PET-MAD, first guess at the structure, which DFT may not use (16 atoms): 15 s on 4 vCPUs (Intel Xeon).", "r²SCAN+rVV10 single point, 2 runs (16 atoms): 24 s (80 k-points) and 28 s (24 k-points, spin-polarised) on 4 vCPUs (Intel Xeon).", "r²SCAN+rVV10 relaxation (16 atoms, 24 k-points, 7 steps): 15 s on 16 vCPUs (Intel Xeon).", "r²SCAN+rVV10 single point with band energies (16 atoms, 24 k-points, bands at 49 k-points): 9 s on 16 vCPUs (Intel Xeon).", "r²SCAN+rVV10 single point with band energies (16 atoms, 24 k-points, bands at 8 k-points): 17 s on 4 vCPUs (Intel Xeon).", "Together these used 12 vCPU-minutes."]}}